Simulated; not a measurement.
{"subject": "Diffusion of Nb in place of Al, with one Al vacancy, along the Σ5 (310)[001] symmetric tilt boundary of Al3Sc (L12)", "series": ["Vacancies, alone or with a guest, diffusing along the Σ5 (310)[001] symmetric tilt boundary of Al3Sc (L12), in which the moving element changes", "Diffusion of Nb in place of Al, with one Al vacancy, along grain boundaries of Al3Sc (L12), in which the boundary changes"], "method": "Plane-wave PAW r²SCAN in our DFT code, at a cutoff of 330 eV, with no spin–orbit coupling, zero-point energy, tunnelling or entropy. The periodic cell has 176 sites and one defect, 8.2 Å from its images. Its size is fixed, as are the atoms at its second boundary, 14.6 Å away. The perfect crystal's cell has 108 sites, and meshes that are about as dense. A learned potential proposed the defect's forms and the hops between them, some of several atoms at once, within about 4.5 Å of the boundary. An optimiser of ours then relaxed on r²SCAN's forces the forms that might be lowest, and the forms and saddles of the lowest routes, aiming at 0.03 eV/Å, on 4 k-points and with a Gaussian smearing of 0.25 eV. Those runs had no spin. It passed by those of the host's hops that the potential, corrected by the case's DFT results, put about 0.3 eV or more under their route's top. Hops in which atoms pass from site to site in a ring round the cell, or that take an antisite about half its width from the rest of the defect, were left out. Each relaxed hop was traced from end to end, in steps that move no atom by more than about 1 Å, so a short one may have no points but its ends and its top. No frequencies were calculated. Each energy is a single point on 19 k-points, with a search for lower electronic states, extrapolated from a smearing of 0.15 eV. There the program solves a few k-points and interpolates to the rest, and the search's trials take a coarser mesh. The other methods are such single points on r²SCAN's deciding structures, on 19 k-points, scaled to their own volume of Al3Sc: PBEsol (300 eV, lengths × 0.9961) and RPBE (300 eV, lengths × 1.0128). Lengths, charges and moments are r²SCAN's. A route is a chain of hops that carries Nb on without end, at least partly along the named direction, and its migration barrier is its highest point over that defect's lowest form. A guest and its vacancy or extra atom travel together, within about half the cell's width, so routes on which they part are left out. Of the host's atoms only Al was sent from site to site, so forms and routes with antisites weren't sought, though any that turned up count. They could raise or lower the barrier. Each migration barrier counts from the lowest state in its own cell, so where the boundary binds the mover it can have a higher one than the crystal and still carry more.", "known_errors": "In random cases without a gap, a second search, twice as hard and on another potential, changed the easiest direction's value by 0.03 eV on average (2% of the mean value), and by over 0.1 eV in 4 of 32, and the other direction's by 0.02 eV on average (1% of the mean value), and by over 0.1 eV in 3 of 32. In tests, mostly of metals' grain boundaries, a new search in a cell of about twice the area changed the easiest direction's value by 0.15 eV on average (8% of the mean value), and by over 0.1 eV in 7 of 12, and the other direction's by 0.13 eV on average (6% of the mean value), and by over 0.1 eV in 3 of 11. One ordered boundary or interface at 0 K isn't a real one, which is more disordered and has many routes. ", "lab_check": "Too few measurements could be compared to pass or fail our migration barriers in conducting compounds. The mean error of r²SCAN was 1.56 eV for 3 loosely measured activation energies of guests in films of TiN (205% of their size, with all of ours too high). Such measurements disagree widely, and a film may have open gaps between its grains.", "clean_boundary": {"method": "r²SCAN", "crystal": "L12", "sigma": 5, "disorientation_deg": 36.87, "energy_J_m2": 0.948, "excess_volume_A": 0.36, "work_of_separation_J_m2": 2.34, "roomiest_hole_radius_A": 2.33, "roomiest_hole_radius_in_the_bulk_A": 2.04, "repeat_in_coincidence_cells": 1, "found_by": "A search of 14,203 trials on interatomic potentials, ranked by the learned PET-MAD, varied the grains' slide, the boundary's number of atoms and its repeat, at the crystal's composition. r²SCAN relaxed the lowest candidates, and this is the lowest of those that ended soundly, or the simplest that ties with it."}, "doubts": ["Some of these results are doubtful; see the notes after them."], "in_the_perfect_crystal": [{"defect": "Nb in place of Al, with one Al vacancy", "searched": {"PET-MAD": {"starts": 30, "forms": 9, "paths": 21}, "r²SCAN": {"forms": 5, "paths": 3}}, "forms": [{"form": "A", "Nb": {"neighbours_A": {"Al": [2.83, 2.83, 2.83, 2.83, 2.83, 2.83, 2.84, 2.84], "Sc": [2.92, 2.92, 2.96, 2.96]}, "next_atom_beyond_those_A": 4.06, "Voronoi_volume_A3": 16.7, "from_the_nearest_Al_site_A": 0.01, "Bader_charge_e": -0.37}, "emptiest_Al_site_before_it_was_emptied": {"neighbours_A": {"Sc": [2.89, 2.89, 2.89, 2.89], "Al": [2.89, 2.89, 2.89, 2.89, 2.89, 2.89, 2.89, 2.89]}, "next_atom_beyond_those_A": 4.09, "Voronoi_volume_A3": 17.1}, "nearest_atom_to_that_site_now_A": 2.86, "Nb_to_that_A": 4.07, "over_the_lowest_form_eV": {"r²SCAN": 0.0}}, {"form": "B", "Nb": {"neighbours_A": {"Al": [2.8, 2.8, 2.83, 2.84, 2.87, 2.87, 2.89], "Sc": [2.93, 2.93, 2.97, 2.97]}, "next_atom_beyond_those_A": 3.93, "Voronoi_volume_A3": 18.5, "from_the_nearest_Al_site_A": 0.1, "Bader_charge_e": -0.32}, "emptiest_Al_site_before_it_was_emptied": {"neighbours_A": {"Sc": [2.89, 2.89, 2.89, 2.89], "Al": [2.89, 2.89, 2.89, 2.89, 2.89, 2.89, 2.89, 2.89]}, "next_atom_beyond_those_A": 4.09, "Voronoi_volume_A3": 17.1}, "nearest_atom_to_that_site_now_A": 2.8, "Nb_to_that_A": 2.8, "over_the_lowest_form_eV": {"r²SCAN": 0.54}}], "main_hops": [{"hop": 1, "between_forms": ["one that isn't listed", "B"], "atoms_that_move_A": [["Al", 2.83]], "Al_at_the_top": {"neighbours_A": {"Al": [2.51, 2.52, 2.92], "Sc": [2.79, 2.79], "Nb": [2.83]}, "next_atom_beyond_those_A": 3.46, "Voronoi_volume_A3": 21.5, "Bader_charge_e": -0.75}, "top_over_the_lowest_form_eV": {"r²SCAN": 1.3}}, {"hop": 2, "between_forms": ["B", "B"], "atoms_that_move_A": [["Nb", 2.7]], "Nb_at_the_top": {"neighbours_A": {"Al": [2.62, 2.62, 3.02, 3.02, 3.14, 3.15], "Sc": [2.75, 2.75]}, "next_atom_beyond_those_A": 3.74, "Voronoi_volume_A3": 21.4, "Bader_charge_e": -0.57}, "top_over_its_two_ends_eV": {"r²SCAN": [0.82, 0.82]}, "top_over_the_lowest_form_eV": {"r²SCAN": 1.36}}], "lowest_route_in_any_direction": {"hops_in_a_repeat": 6, "repeat_A": 4.09, "highest_hop": 2, "migration_barrier_eV": {"r²SCAN": 1.36, "PBEsol": 1.31, "RPBE": 1.34}}}], "at_the_boundary": [{"defect": "Nb in place of Al, with one Al vacancy", "searched": {"PET-MAD": {"starts": 292, "forms": 284, "paths": 314}, "r²SCAN": {"forms": 32, "paths": 14, "further_tops_looked_at": 6}}, "forms": [{"form": "A", "Nb": {"height_A": 1.02, "neighbours_A": {"Al": [2.62, 2.67, 2.68, 2.69, 2.74, 2.74, 2.74, 2.74], "Sc": [3.08, 3.08]}, "next_atom_beyond_those_A": 3.74, "Voronoi_volume_A3": 16.3, "from_the_nearest_Al_site_A": 0.16}, "emptiest_Al_site_before_it_was_emptied": {"height_A": 0.86, "neighbours_A": {"Al": [2.65, 2.7, 2.72, 2.72, 2.72, 2.76, 2.82, 2.82], "Sc": [3.01, 3.01]}, "next_atom_beyond_those_A": 3.91, "Voronoi_volume_A3": 16.8}, "nearest_atom_to_that_site_now_A": 2.61, "Nb_to_that_A": 4.09, "over_the_lowest_form_eV": {"r²SCAN": 0.0}}, {"form": "B", "Nb": {"height_A": 0.41, "neighbours_A": {"Al": [2.61, 2.66, 2.69, 2.78, 2.81, 2.92, 3.13, 3.18], "Sc": [3.13]}, "next_atom_beyond_those_A": 3.46, "Voronoi_volume_A3": 19.8, "from_the_nearest_Al_site_A": 1.12}, "emptiest_Al_site_before_it_was_emptied": {"height_A": 0.86, "neighbours_A": {"Al": [2.65, 2.7, 2.72, 2.72, 2.72, 2.76, 2.82, 2.82], "Sc": [3.01, 3.01]}, "next_atom_beyond_those_A": 3.91, "Voronoi_volume_A3": 16.8}, "nearest_atom_to_that_site_now_A": 2.28, "Nb_to_that_A": 2.28, "over_the_lowest_form_eV": {"r²SCAN": 1.01}}, {"form": "C", "Nb": {"height_A": 1.06, "neighbours_A": {"Al": [2.69, 2.7, 2.71, 2.73, 2.82, 2.9, 2.94, 3.02, 3.16], "Sc": [3.03, 3.05, 3.25]}, "next_atom_beyond_those_A": 3.84, "Voronoi_volume_A3": 17.6, "from_the_nearest_Al_site_A": 0.21}, "emptiest_Al_site_before_it_was_emptied": {"height_A": 1.78, "neighbours_A": {"Al": [2.65, 2.74, 2.77, 2.77, 2.78, 2.8], "Sc": [2.86, 2.86, 3.0, 3.0]}, "next_atom_beyond_those_A": 3.95, "Voronoi_volume_A3": 17.3}, "nearest_atom_to_that_site_now_A": 2.48, "Nb_to_that_A": 3.96, "over_the_lowest_form_eV": {"r²SCAN": 1.41}}, {"form": "D", "Nb": {"height_A": 1.17, "neighbours_A": {"Al": [2.7, 2.7, 2.71, 2.71, 2.81, 2.88, 2.88, 2.95], "Sc": [3.0, 3.0, 3.36]}, "next_atom_beyond_those_A": 3.91, "Voronoi_volume_A3": 17.9, "from_the_nearest_Al_site_A": 0.13}, "emptiest_Al_site_before_it_was_emptied": {"height_A": 2.25, "neighbours_A": {"Al": [2.74, 2.74, 2.77, 2.77, 2.91, 2.91, 2.93, 2.93], "Sc": [2.89, 2.97, 3.06]}, "next_atom_beyond_those_A": 3.5, "Voronoi_volume_A3": 17.7}, "nearest_atom_to_that_site_now_A": 2.62, "Nb_to_that_A": 3.42, "over_the_lowest_form_eV": {"r²SCAN": 1.83}}, {"form": "E", "Nb": {"height_A": 3.59, "neighbours_A": {"Al": [2.64, 2.7, 2.8, 2.83, 2.83, 2.88, 2.92], "Sc": [2.9, 2.98, 2.99, 3.14]}, "next_atom_beyond_those_A": 3.99, "Voronoi_volume_A3": 18.0, "from_the_nearest_Al_site_A": 0.08}, "emptiest_Al_site_before_it_was_emptied": {"height_A": 2.92, "neighbours_A": {"Al": [2.72, 2.72, 2.87, 2.87, 2.88, 2.9, 2.91, 2.91], "Sc": [2.91, 2.91, 3.05, 3.05]}, "next_atom_beyond_those_A": 3.95, "Voronoi_volume_A3": 17.1}, "nearest_atom_to_that_site_now_A": 2.52, "Nb_to_that_A": 2.81, "over_the_lowest_form_eV": {"r²SCAN": 2.93}}, {"form": "F", "Nb": {"height_A": 2.88, "neighbours_A": {"Al": [2.64, 2.69, 2.75, 2.77, 2.78, 2.92, 2.95], "Sc": [2.94, 2.95, 3.11, 3.2]}, "next_atom_beyond_those_A": 3.57, "Voronoi_volume_A3": 17.5, "from_the_nearest_Al_site_A": 0.29}, "emptiest_Al_site_before_it_was_emptied": {"height_A": 3.56, "neighbours_A": {"Al": [2.71, 2.71, 2.87, 2.87, 2.88, 2.88, 2.95, 2.95], "Sc": [2.88, 2.92, 2.92, 3.04]}, "next_atom_beyond_those_A": 4.09, "Voronoi_volume_A3": 16.9}, "nearest_atom_to_that_site_now_A": 2.3, "Nb_to_that_A": 3.1, "over_the_lowest_form_eV": {"r²SCAN": 2.97}}], "main_hops": [{"hop": 1, "between_forms": ["A", "B"], "atoms_that_move_A": [["Al", 2.89], ["Nb", 2.31]], "Nb_at_the_top": {"height_A": 0.81, "neighbours_A": {"Al": [2.6, 2.65, 2.69, 2.79, 3.01, 3.15], "Sc": [3.02]}, "next_atom_beyond_those_A": 3.32, "Voronoi_volume_A3": 21.1}, "top_over_its_two_ends_eV": {"r²SCAN": [1.98, 0.97]}, "top_over_the_lowest_form_eV": {"r²SCAN": 1.98}}, {"hop": 2, "between_forms": ["C", "D"], "atoms_that_move_A": [["Al", 2.58]], "Al_at_the_top": {"height_A": 1.7, "neighbours_A": {"Al": [2.55, 2.68, 2.73, 3.12, 3.15], "Sc": [2.72, 2.9], "Nb": [3.25]}, "next_atom_beyond_those_A": 3.49, "Voronoi_volume_A3": 21.2}, "top_over_its_two_ends_eV": {"r²SCAN": [0.68, 0.25]}, "top_over_the_lowest_form_eV": {"r²SCAN": 2.09}}, {"hop": 3, "between_forms": ["one that isn't listed", "one that isn't listed"], "atoms_that_move_A": [["Nb", 3.19], ["Al", 0.84]], "Nb_at_the_top": {"height_A": 0.14, "neighbours_A": {"Sc": [2.68, 2.93, 3.19], "Al": [2.73, 2.74, 2.8, 2.82, 3.06]}, "next_atom_beyond_those_A": 3.41, "Voronoi_volume_A3": 20.8, "moment_muB": 0.62}, "top_over_the_lowest_form_eV": {"r²SCAN": 3.68}}, {"hop": 4, "between_forms": ["F", "E"], "atoms_that_move_A": [["Nb", 3.04]], "Nb_at_the_top": {"height_A": 3.08, "neighbours_A": {"Al": [2.58, 2.73, 2.87, 3.04, 3.05, 3.2], "Sc": [2.73, 2.89]}, "next_atom_beyond_those_A": 3.37, "Voronoi_volume_A3": 20.8}, "top_over_its_two_ends_eV": {"r²SCAN": [0.82, 0.85]}, "top_over_the_lowest_form_eV": {"r²SCAN": 3.78}}], "lowest_route_along_[001]": {"hops_in_a_repeat": 12, "repeat_A": {"[001]": 4.09, "[1-30]": 0.0}, "highest_hop": 2, "migration_barrier_eV": {"r²SCAN": 2.09, "PBEsol": 1.94, "RPBE": 1.85}}, "lowest_route_along_[1-30]": {"hops_in_a_repeat": 28, "repeat_A": {"[001]": 0.0, "[1-30]": 12.92}, "highest_hop": 4, "migration_barrier_eV": {"r²SCAN": 3.78, "PBEsol": 3.6, "RPBE": 3.47}}}], "result": {"in the perfect crystal": {"migration_barrier_eV": {"r²SCAN": 1.36, "PBEsol": 1.31, "RPBE": 1.34}}, "along [001]": {"migration_barrier_eV": {"r²SCAN": 2.09, "PBEsol": 1.94, "RPBE": 1.85}}, "along [1-30]": {"migration_barrier_eV": {"r²SCAN": 3.78, "PBEsol": 3.6, "RPBE": 3.47}}, "segregation_energy_eV_negative_if_bound": {"r²SCAN": -2.57, "PBEsol": -2.47, "RPBE": -2.24}, "easiest_top_over_the_lowest_state_in_the_perfect_crystal_eV": {"r²SCAN": -0.48, "PBEsol": -0.53, "RPBE": -0.39}, "easiest_direction_less_the_perfect_crystal_eV": {"r²SCAN": 0.73, "PBEsol": 0.63, "RPBE": 0.51}, "agreement": "The methods agree on the sign. In r²SCAN, PBEsol and RPBE the migration barrier is higher along the boundary. They span 0.22 eV, or 30% of the largest.", "with_the_segregation_energy_counted": {"about": "That difference plus the segregation energy is the change in the activation energy of the flux that this defect carries, while it's dilute and in equilibrium with the perfect crystal. A strongly bound one soon fills its sites, and then gains less. Another defect may carry more.", "easiest_direction_less_the_perfect_crystal_eV": {"r²SCAN": -1.84, "PBEsol": -1.84, "RPBE": -1.73}, "agreement": "The methods agree on the sign. In r²SCAN, PBEsol and RPBE that flux has a lower activation energy along the boundary. They span 0.11 eV, or 6% of the largest."}, "second_code": "On the same structures and the relaxations' k-points, r²SCAN gives the easiest route a migration barrier of 2.10 eV in our DFT code and 2.10 eV in VASP, 0% apart.", "log10_rates": {"about": "The common logarithm of (kT/h) exp(−E/kT), per second, with that migration barrier as E. The prefactor is assumed, and entropies and correlation are left out, so it may be off by a few powers of ten. It's for a defect that is already there.", "at_100_C": {"easiest direction": {"r²SCAN": -15.3, "PBEsol": -13.3, "RPBE": -12.1, "spread": 3.2}, "perfect crystal": {"r²SCAN": -5.5, "PBEsol": -4.8, "RPBE": -5.2, "spread": 0.7}}, "at_400_C": {"easiest direction": {"r²SCAN": -2.5, "PBEsol": -1.4, "RPBE": -0.7, "spread": 1.8}, "perfect crystal": {"r²SCAN": 3.0, "PBEsol": 3.3, "RPBE": 3.1, "spread": 0.3}}}}, "structures": {"of": "Nb in place of Al, with one Al vacancy, at the boundary, relaxed in r²SCAN", "cell_A": [[8.1732, 0.0, 0.0], [4.0866, 12.923, 0.0], [0.0, 0.0, 29.1493]], "boundary_at_z_A": 14.57, "symbols": "Sc Sc Sc Sc Sc Sc Al Al Al Al Al Al Al Al Al Al Al Al Al Al Al Al Al Al Sc Sc Sc Sc Sc Sc Sc Sc Sc Sc Sc Sc Sc Sc Sc Sc Sc Sc Sc Sc Sc Sc Sc Sc Sc Sc Sc Sc Sc Sc Sc Sc Sc Sc Sc Sc Sc Sc Al Al Al Al Al Al Al Al Al Al Al Al Al Al Al Al Al Al Al Al Al Al Al Al Al Al Al Al Al Al Al Al Al Al Al Al Al Al Al Al Al Al Al Al Al Al Al Al Al Al Al Al Al Al Al Al Al Al Al Al Al Al Al Al Al Al Al Al Al Al Al Al Al Al Al Al Al Al Al Al Al Al Al Al Al Al Al Al Al Al Al Al Al Al Al Al Al Al Al Al Al Al Al Al Al Al Al Al Al Al Al Al Nb", "lowest_form_A": [[3.06, 11.27, 1.95], [1.02, 10.69, 28.38], [1.02, 3.98, 28.72], [7.15, 11.27, 1.95], [5.11, 10.69, 28.38], [5.11, 3.98, 28.72], [3.06, 8.68, 0.65], [3.06, 2.18, 0.86], [1.02, 6.67, 1.2], [1.02, 0.28, 1.24], [3.06, 4.71, 1.86], [3.06, 8.88, 27.26], [3.06, 2.26, 27.37], [3.06, 12.73, 28.6], [3.06, 6.12, 28.77], [7.15, 8.68, 0.65], [7.15, 2.18, 0.86], [5.11, 6.67, 1.2], [5.11, 0.28, 1.24], [7.15, 4.71, 1.86], [7.15, 8.88, 27.26], [7.15, 2.26, 27.37], [7.15, 12.73, 28.6], [7.15, 6.12, 28.77], [3.06, 7.35, 3.22], [3.07, 3.51, 4.54], [3.07, 12.54, 5.79], [3.07, 8.65, 7.11], [3.06, 4.77, 8.43], [3.07, 0.88, 9.68], [3.06, 9.94, 10.9], [3.07, 6.02, 12.39], [3.05, 2.21, 13.8], [3.06, 8.97, 14.15], [1.02, 1.63, 16.5], [1.02, 5.6, 17.77], [1.02, 9.43, 19.09], [1.02, 0.41, 20.39], [1.02, 4.28, 21.67], [1.02, 8.15, 22.99], [1.02, 12.04, 24.25], [1.02, 2.97, 25.48], [1.02, 6.9, 26.94], [7.15, 7.35, 3.22], [7.15, 3.51, 4.54], [7.15, 12.54, 5.79], [7.15, 8.65, 7.11], [7.15, 4.77, 8.43], [7.14, 0.88, 9.68], [7.15, 9.94, 10.9], [7.15, 6.02, 12.39], [7.16, 2.21, 13.8], [7.15, 8.98, 14.16], [5.11, 1.63, 16.51], [5.11, 5.55, 17.79], [5.11, 9.43, 19.1], [5.11, 0.4, 20.37], [5.11, 4.28, 21.67], [5.11, 8.15, 22.99], [5.11, 12.04, 24.24], [5.11, 2.97, 25.49], [5.11, 6.9, 26.94], [1.02, 9.31, 2.43], [1.02, 2.92, 2.5], [3.07, 0.92, 3.26], [1.02, 11.91, 3.85], [1.02, 5.43, 3.86], [3.06, 9.94, 4.49], [1.02, 8.01, 5.15], [1.02, 1.56, 5.16], [3.07, 6.07, 5.82], [1.02, 10.59, 6.44], [1.02, 4.14, 6.48], [3.06, 2.19, 7.12], [1.02, 0.26, 7.74], [1.02, 6.71, 7.75], [3.06, 11.24, 8.38], [1.02, 9.28, 9.04], [1.02, 2.83, 9.08], [3.06, 7.34, 9.75], [1.02, 11.88, 10.35], [1.02, 5.46, 10.37], [3.06, 3.42, 11.03], [1.02, 1.48, 11.68], [1.02, 8.05, 11.75], [3.08, 12.44, 12.34], [1.02, 4.02, 12.69], [1.02, 10.63, 12.86], [1.02, 0.11, 14.08], [1.02, 6.79, 14.23], [1.02, 4.22, 15.23], [3.08, 6.24, 15.78], [3.09, 12.56, 15.82], [1.02, 8.23, 16.47], [3.06, 3.6, 17.0], [3.13, 10.06, 17.08], [1.02, 12.03, 17.89], [3.04, 1.02, 18.43], [3.08, 7.52, 18.39], [1.02, 2.99, 19.04], [3.06, 4.93, 19.7], [3.08, 11.38, 19.74], [1.02, 6.86, 20.38], [3.06, 2.34, 21.0], [3.06, 8.79, 21.04], [1.02, 10.73, 21.68], [3.06, 12.66, 22.31], [3.06, 6.22, 22.31], [1.02, 1.69, 22.94], [3.06, 3.64, 23.61], [3.06, 10.08, 23.64], [1.02, 5.57, 24.31], [3.07, 1.03, 24.88], [3.07, 7.46, 24.94], [1.02, 9.49, 25.59], [3.06, 11.4, 26.22], [3.06, 4.86, 26.34], [1.02, 0.45, 26.9], [5.11, 9.31, 2.43], [5.11, 2.92, 2.5], [7.15, 0.92, 3.26], [5.11, 11.9, 3.85], [5.11, 5.43, 3.86], [7.15, 9.94, 4.49], [5.11, 8.01, 5.15], [5.11, 1.56, 5.16], [7.15, 6.07, 5.82], [5.11, 10.59, 6.44], [5.11, 4.14, 6.48], [7.15, 2.19, 7.12], [5.11, 0.26, 7.74], [5.11, 6.71, 7.75], [7.15, 11.24, 8.38], [5.11, 9.28, 9.04], [5.11, 2.83, 9.07], [7.15, 7.34, 9.75], [5.11, 11.89, 10.33], [5.11, 5.45, 10.37], [7.15, 3.42, 11.03], [5.11, 1.47, 11.69], [5.11, 8.06, 11.78], [7.13, 12.44, 12.34], [5.11, 4.01, 12.69], [5.11, 10.65, 12.83], [5.11, 0.13, 14.09], [5.11, 6.84, 14.21], [5.11, 4.24, 15.22], [7.14, 6.24, 15.78], [7.13, 12.56, 15.81], [5.11, 8.26, 16.43], [7.15, 3.6, 17.0], [7.08, 10.06, 17.08], [5.11, 11.99, 17.77], [7.17, 1.02, 18.43], [7.14, 7.52, 18.39], [5.11, 2.98, 19.05], [7.16, 4.93, 19.7], [7.13, 11.38, 19.74], [5.11, 6.86, 20.37], [7.15, 2.34, 21.0], [7.15, 8.79, 21.04], [5.11, 10.73, 21.68], [7.15, 12.66, 22.31], [7.15, 6.22, 22.31], [5.11, 1.69, 22.94], [7.15, 3.64, 23.61], [7.15, 10.08, 23.64], [5.11, 5.57, 24.31], [7.15, 1.03, 24.88], [7.15, 7.46, 24.94], [5.11, 9.49, 25.59], [7.15, 11.4, 26.22], [7.15, 4.86, 26.34], [5.11, 0.45, 26.9], [1.02, 10.77, 15.6]], "top_of_the_easiest_route_A": [[3.06, 11.27, 1.95], [1.02, 10.69, 28.38], [1.02, 3.98, 28.72], [7.15, 11.27, 1.95], [5.11, 10.69, 28.38], [5.11, 3.98, 28.72], [3.06, 8.68, 0.65], [3.06, 2.18, 0.86], [1.02, 6.67, 1.2], [1.02, 0.28, 1.24], [3.06, 4.71, 1.86], [3.06, 8.88, 27.26], [3.06, 2.26, 27.37], [3.06, 12.73, 28.6], [3.06, 6.12, 28.77], [7.15, 8.68, 0.65], [7.15, 2.18, 0.86], [5.11, 6.67, 1.2], [5.11, 0.28, 1.24], [7.15, 4.71, 1.86], [7.15, 8.88, 27.26], [7.15, 2.26, 27.37], [7.15, 12.73, 28.6], [7.15, 6.12, 28.77], [3.07, 7.36, 3.22], [3.07, 3.51, 4.54], [3.07, 12.54, 5.8], [3.08, 8.66, 7.11], [3.08, 4.78, 8.41], [3.08, 0.88, 9.69], [3.09, 9.9, 10.85], [3.08, 6.05, 12.36], [3.02, 2.28, 13.78], [3.05, 8.95, 14.15], [0.99, 1.7, 16.47], [1.01, 5.61, 17.79], [0.99, 9.41, 19.13], [1.01, 0.38, 20.35], [1.01, 4.26, 21.67], [1.01, 8.14, 23.0], [1.01, 12.04, 24.25], [1.02, 2.96, 25.48], [1.02, 6.9, 26.94], [7.16, 7.36, 3.22], [7.16, 3.51, 4.54], [7.16, 12.54, 5.8], [7.17, 8.66, 7.1], [7.16, 4.78, 8.42], [7.16, 0.89, 9.71], [7.19, 9.97, 10.96], [7.15, 6.03, 12.38], [7.16, 2.37, 13.82], [7.13, 9.03, 14.12], [5.1, 1.73, 16.51], [5.1, 5.6, 17.79], [5.1, 9.41, 19.13], [5.08, 0.38, 20.35], [5.1, 4.26, 21.67], [5.1, 8.14, 23.0], [5.1, 12.03, 24.25], [5.1, 2.96, 25.48], [5.11, 6.9, 26.94], [1.02, 9.31, 2.43], [1.02, 2.92, 2.5], [3.07, 0.92, 3.26], [1.02, 11.91, 3.85], [1.03, 5.43, 3.85], [3.07, 9.95, 4.49], [1.03, 8.02, 5.15], [1.03, 1.56, 5.16], [3.07, 6.08, 5.81], [1.03, 10.6, 6.44], [1.03, 4.14, 6.47], [3.08, 2.19, 7.12], [1.03, 0.27, 7.75], [1.03, 6.72, 7.74], [3.09, 11.26, 8.38], [1.03, 9.29, 9.05], [1.03, 2.84, 9.07], [3.08, 7.33, 9.72], [1.05, 11.89, 10.34], [1.03, 5.49, 10.35], [3.07, 3.44, 11.01], [1.04, 1.51, 11.66], [1.05, 8.06, 11.73], [1.9, 11.29, 12.87], [1.04, 4.07, 12.67], [0.94, 0.25, 13.99], [1.01, 6.85, 14.18], [1.02, 4.31, 15.21], [1.0, 10.75, 15.33], [3.05, 6.29, 15.78], [1.0, 8.26, 16.44], [3.04, 3.64, 17.01], [3.04, 10.08, 17.08], [1.08, 12.01, 17.74], [3.04, 0.98, 18.38], [3.05, 7.53, 18.42], [0.99, 2.98, 19.04], [3.05, 4.92, 19.71], [3.04, 11.36, 19.72], [1.01, 6.85, 20.39], [3.05, 2.33, 20.98], [3.05, 8.79, 21.05], [1.01, 10.73, 21.68], [3.05, 12.65, 22.3], [3.05, 6.21, 22.32], [1.02, 1.68, 22.94], [3.06, 3.63, 23.61], [3.06, 10.08, 23.64], [1.01, 5.56, 24.31], [3.06, 1.03, 24.87], [3.06, 7.46, 24.94], [1.02, 9.49, 25.59], [3.06, 11.4, 26.22], [3.06, 4.86, 26.34], [1.02, 0.45, 26.9], [5.11, 9.31, 2.43], [5.11, 2.92, 2.5], [7.16, 0.92, 3.26], [5.11, 11.91, 3.85], [5.11, 5.43, 3.85], [7.16, 9.95, 4.49], [5.12, 8.02, 5.15], [5.12, 1.56, 5.16], [7.16, 6.08, 5.82], [5.12, 10.6, 6.44], [5.12, 4.14, 6.47], [7.16, 2.2, 7.12], [5.12, 0.26, 7.75], [5.12, 6.72, 7.74], [7.16, 11.24, 8.4], [5.15, 9.28, 9.04], [5.12, 2.84, 9.07], [7.16, 7.36, 9.74], [5.12, 11.9, 10.32], [5.12, 5.48, 10.35], [7.15, 3.43, 11.02], [5.1, 1.51, 11.66], [5.14, 8.07, 11.75], [7.2, 12.43, 12.46], [5.09, 4.06, 12.67], [5.0, 10.72, 12.77], [5.08, 0.41, 14.08], [5.11, 6.86, 14.2], [5.08, 4.31, 15.21], [5.06, 10.76, 15.39], [7.15, 6.32, 15.78], [7.13, 12.67, 15.74], [5.1, 8.26, 16.45], [7.14, 3.67, 16.98], [7.13, 10.09, 17.07], [4.99, 12.02, 17.76], [7.13, 0.98, 18.34], [7.13, 7.53, 18.41], [5.11, 2.99, 19.06], [7.14, 4.93, 19.72], [7.13, 11.37, 19.7], [5.09, 6.85, 20.39], [7.14, 2.33, 20.99], [7.14, 8.78, 21.05], [5.1, 10.73, 21.68], [7.14, 12.66, 22.3], [7.14, 6.2, 22.32], [5.09, 1.68, 22.94], [7.14, 3.63, 23.61], [7.14, 10.08, 23.64], [5.1, 5.56, 24.31], [7.15, 1.03, 24.87], [7.15, 7.46, 24.94], [5.1, 9.49, 25.59], [7.15, 11.4, 26.23], [7.15, 4.86, 26.34], [5.11, 0.45, 26.9], [3.01, 12.51, 15.67]]}, "notes_on_the_results": {"doubts": ["For Nb in place of Al, with one Al vacancy, at the boundary: in this narrow cell it can travel through its periodic image, by a closed row of displaced atoms or by leaving a part of itself behind, which is no lone defect's route. Such forms, and the hops whose proposed paths do so, were set aside. "]}, "run_times": ["search for forms and paths on the learned potential PET-MAD, 2 runs (175 atoms): 1,230 to 2,382 s each on 16 vCPUs (AMD EPYC, Intel Xeon).", "r²SCAN relaxations of forms, paths and saddles in our DFT code, 17 runs (175 atoms): 9 to 88 s each on one H100.", "force constants on the learned potential PET-MAD, from which DFT's optimiser starts, 13 runs (175 atoms): 50 to 412 s each on 8 vCPUs (AMD EPYC, Intel Xeon).", "search for forms and paths on the learned potential PET-MAD, 13 runs (107 to 175 atoms): 3 to 300 s each on 8 vCPUs (AMD EPYC, Intel Xeon).", "r²SCAN single point, with a search for lower electronic states, in our DFT code, 10 runs (175 atoms): 36 to 54 s each on one H100.", "PBEsol stresses of the perfect crystal, for its lattice, in our DFT code (4 atoms): 5 s on 16 vCPUs (AMD EPYC).", "PBEsol single point, with a search for lower electronic states, in our DFT code, 3 runs (175 atoms): 20 to 27 s each on one H100.", "RPBE stresses of the perfect crystal, for its lattice, in our DFT code (4 atoms): 5 s on 16 vCPUs (AMD EPYC).", "RPBE single point, with a search for lower electronic states, in our DFT code, 3 runs (175 atoms): 21 to 23 s each on one H100.", "r²SCAN single point, with a search for lower electronic states, in our DFT code (176 atoms): 34 s on one H200.", "PBEsol single point, with a search for lower electronic states, in our DFT code (176 atoms): 22 s on one H200.", "RPBE single point, with a search for lower electronic states, in our DFT code (176 atoms): 19 s on one H200.", "r²SCAN relaxations of forms, paths and saddles in our DFT code, 6 runs (107 atoms): 107 to 504 s each on 8 vCPUs (AMD EPYC 9755).", "r²SCAN single point, with a search for lower electronic states, in our DFT code, 5 runs (107 to 108 atoms): 149 to 346 s each on 8 vCPUs (AMD EPYC, AMD EPYC 9755).", "PBEsol single point, with a search for lower electronic states, in our DFT code, 4 runs (107 to 108 atoms): 85 to 127 s each on 8 vCPUs (AMD EPYC, AMD EPYC 9755).", "RPBE single point, with a search for lower electronic states, in our DFT code, 4 runs (107 to 108 atoms): 95 to 150 s each on 8 vCPUs (AMD EPYC, AMD EPYC 9755)."]}